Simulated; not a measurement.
{"film": "Ir", "face": "Ir(211)", "precursor": "Ir(CH2CHCHCH2)Cp", "co_reactants": ["O2"], "abbreviations": {"CpH": "cyclopentadiene, C5H6", "Cp": "cyclopentadienyl, C5H5"}, "about": "A calculated cycle of thermal atomic layer deposition (ALD), in growth on one face of the film itself, so it says nothing of nucleation on another material. Its values are calculated, and use a measurement only where they say so. The precursor and the process may never have been tried, and volatility wasn't calculated. * marks an adsorbed species, (g) a gas and (s) a solid. Formulas show which atoms are joined, and no multiple bonds.", "caveat": "In rev-vdW-DF2's tests of this slab with Cl, CO and an adatom, a finer k-mesh than the energies' moved an energy of adsorption by up to 0.008 eV (0.4%), a wider cell (where the site was the same) by 0.009 eV (0.5%), and more held layers by 0.02 eV (1.2%), where the percentages are of those energies' mean size.", "series": ["Thermal ALD on Ir(211) with O2, in which the metal's precursor changes", "Thermal ALD on Ir(211) from Ir(CH2CHCHCH2)Cp, in which the co-reactant changes", "Thermal ALD from Ir(CH2CHCHCH2)Cp and O2, in which the film or its face changes"], "conditions": "Ir(CH2CHCHCH2)Cp at 10 Pa for 2 s, then O2 at 100 Pa for 10 s, each followed by 5 s in vacuum.", "method": {"slab": "The slab was cut from the crystal at rev-vdW-DF2's lattice (a = 3.859 Å), and is 8.5 Å thick, with its lowest 50% of atoms held. It has (111) terraces three atoms wide, between (100) steps.", "dft": "Plane-wave PAW DFT in our DFT code. Each adsorbed fragment and each step was calculated alone on a slab about 11 to 14 Å wide. Learned potentials proposed poses and paths, and rev-vdW-DF2 gave the structures and the adsorbates' harmonic vibrations. r²SCAN+rVV10, optB88-vdW and RPBE are single points on those. optB88-vdW is close kin to rev-vdW-DF2, so their agreement shows little. RPBE has no dispersion, and can leave a molecule unbound on those structures, which acts as a false barrier to its landing, so its kinetics means little for bulky precursors.", "network": "The steps were listed by rule: the loss of each ligand, the scissions of small fragments, chosen transfers of H and of ligands, and the ways to volatile products. A step outside that list may be faster. A metal complex or silane that any of our cycles doses is taken only in the pose in which it lands, even where a step makes it on the face. Some have a form that is lower by 0.2 to about 2 eV, so such a step can be far too slow. A larger ligand breaks down only by the one or two routes that a rough search with the learned potential PET-MAD found easiest, and takes H in one order. That choice matters: for one Ru precursor, adding other cycles' carbon fragments cut the growth 7 to 600 times, and the precursor's own deposition thousands of times.", "rates": "Harmonic transition-state theory, on the adsorbates' own modes less a saddle's lowest, with those under 50 cm⁻¹ raised to that, and ideal gases with their full entropy. There's no tunnelling, and equivalent paths count once. Diffusion and a molecule's landing in its adsorbed state are assumed to have no barrier. An atom joins or leaves a solid, with no barrier, as a bare adatom. On a flat face a lone one usually lies well above the solid, so the last ligand may leave more easily at a real step or island. A metal atom can also do so with one of the face's O, as at a kink, and in a further run with one halogen. Either can give etching, which may or may not be real. Where DFT's layers of a compound film's own elements, or of Al or Zn, gather into islands, atoms also pass straight between those and the solids, which can speed etching as well as growth, though a step's values are a lone adatom's. Other atoms first have to leave theirs.", "simulation": "Our own mean-field rate equations, with 15 sites a nm² and nothing fitted to measurements, ran from the clean face for up to 100 cycles. Residues can go on building up for thousands, so even a growth that isn't marked as still changing may later fall, or stop. By-products never return, one with a metal, Si or B but no C or H leaves no faster than its vapour pressure in that functional allows (where it isn't also a reactant, and the calculated solids and 100 Pa of O2 can make it up; RPBE's is often many powers of ten above the others', and can give false etching), and the face keeps its structure. In a cycle, residues stay on top and block the face, and a solid that their chemical potentials favour is only noted. The precursor was also run by itself, on the steps that all its cycles on this face share, and once more with its metal's carbides, nitrides, oxides and phosphides free to grow and one atomic layer of the film within reach. Any carbon of its own can also become graphite, with no barrier, in a third such run, and in no other. In those three its own O, and its N except on a nitride, are crowded as its other fragments are. No other solid has a surface of its own, so the model can miss the growth of an oxide that ends a real window. The cycles ended sooner only where they repeated exactly, or were very slow to integrate. Any others are marked as still changing if their deposit varied by over 5% plus 0.005 atoms a nm² in the last 30, unless they swing. A swing's mean can depend on the time steps. Bare foreign adatoms that are under 1e-20 a site name no solid, unless the face also holds islands of them, or bare carbon chains.", "crowding": "A fragment's binding weakens as in DFT's layers of it, or of one with the same two or more atoms other than H, and steeply beyond the densest, which a small cell can make too sharp for a large ligand. Any other, and NH3, is raised by the layer's spreading pressure times its van der Waals footprint, and if it's volatile by at most its binding. Any attraction in DFT's layers is left out, unless single atoms gather into islands. A gas with a calculated vapour pressure counts as volatile above 1e-4 Pa, a sharp switch that can itself start or stop the growth. Only this cycle's own layers lend their curves, so another cycle on this face may crowd the same fragment differently. A molecule that may lie on top of the layer takes almost no room, so one that evaporates slowly can pile up past a layer. A metal complex's saddle is raised as its reactants are, and any other by the mean of its two sides. There are no hydrogen bonds between unlike species, so NH3 and H2O are hindered too much. In 5678 of our rev-vdW-DF2 calculations of a fragment or a saddle in a layer of another, made after this rule was chosen, the mean rise was 0.52 eV, and 0.80 eV by this rule, whose mean error was 0.50 eV (77% of the rises' mean size). 40% of those layers were of O, CO, Cl or F, and 75% on pure metals. A full layer can jam, since a step's products need their whole size in it, which can give a false lack of growth. Growth can be very sensitive to those sizes: making one residue 7% smaller cut one cycle's a hundredfold, and giving fragments that differ only in H their own sizes, in place of one, moved some onsets by over 200 K, in several functionals alike. The model also assumes that H crowds only H, that bare metal atoms crowd only each other, that a co-reactant's own O, N, halogen, Si, B, Al or Zn species crowd only each other (but for O beside a halide or oxide precursor), and that all the rest crowd each other. In DFT's layers those groups do crowd each other. The assumption stands in for a real layer's defects and for reactions on top of it, so the groups' amounts can add up to more than a real face holds. One further run has a single group. Where a layer was calculated in two cells, and its lone fragment binds more strongly in the wider one than in the narrower, that gain is left out, as is any smaller repulsion."}, "checks_against_measurements": ["This model missed our pass mark against published processes (70% of each outcome right, and temperatures within 50 K, better than guessing their median and 75% in order). So did an earlier version, whose cases guided its changes. It ran at its own doses, on flat faces, and is fitted to no case, but wasn't built blind to any. Growth counted, self-limited or not, at any temperature that the paper tried, unless one foreign solid stayed favoured. The figures are rev-vdW-DF2's. Its new cases are too few for a pass. Of 6 processes that grew the metal, it grew it in 3, but all of those are just old cases with one more dose. In 6 that grew an oxide or a nitride, it grew no metal, but nothing else either. For 7 precursors, its temperatures of decomposition were a mean 219 K from the published ones (42% of the absolute temperature; +162 K with its sign), or 120 K (23%; +40 K) if their carbon can become graphite, against 85 K for guessing their median. Many of the published ones are only upper bounds, and one is disputed. On the old cases, which are no test of the changes, it grew the metal in 19 of the 24 that did (RPBE in 4, and rev-vdW-DF2 in 2 if every adsorbate crowds every other), and wrongly in 3 of the 11 that didn't. It was off by 78 K (16%; +58 K) in 18 lowest reported temperatures of growth, against 47 K for guessing, and by 267 K (50%; +255 K) in 8 of decomposition, or 126 K (24%; +37 K) with graphite, against 86 K. Temperatures outside 50 to 650 °C count as those ends, and without graphite 9 of the 15 precursors didn't decompose below 650 °C. Most of the processes that grew the metal burn the ligands of Ru, Rh or Ir, and none confirms the model's growth from a chloride, or of a silicide or an aluminide.", "Against the tabulated enthalpies of 26 whole reactions of 12 precursors (halides, carbonyls and RuO₄), for each molecule of precursor, the mean absolute error was 1.57 eV (47% of the mean size) in rev-vdW-DF2, 1.59 (47%) in r²SCAN+rVV10, 1.94 (57%) in optB88-vdW and 1.76 (52%) in RPBE. Every one was too far uphill in every method, so the methods' spread doesn't show this error. VASP repeated three of them in all but RPBE, and was a further 0.05 to 0.36 eV uphill (2% to 13% of the error). In rev-vdW-DF2, 93 differences between them of over 0.3 eV (5.1 on average) were 15% off, and 95% had the right sign. So rev-vdW-DF2 missed our pass mark (0.5 eV and 15%). For 3 that burn two precursors' ligands, the mean absolute error was 5.53 eV (8.9% of the mean size) in rev-vdW-DF2, 4.46 (7.1%) in r²SCAN+rVV10, 5.67 (9.1%) in optB88-vdW and 4.88 (7.8%) in RPBE. So rev-vdW-DF2 missed our pass mark (the same).", "Against 15 barriers of small molecules on Ru, Rh, Ir and NiAl, derived from measurements (three are those of functionals that match molecular beams, one of them RPBE), the mean absolute error was 0.41 eV (46% of the mean size) in rev-vdW-DF2, 0.50 (55%) in r²SCAN+rVV10, 0.35 (39%) in optB88-vdW and 0.16 (18%) in RPBE. On average rev-vdW-DF2 put the 7 from the gas 0.56 eV (77%) too low, the 5 splittings on the surface 0.29 eV (31%) too low and the 3 recombinations 0.28 eV (22%) too high. In rev-vdW-DF2, 29 differences between them of over 0.2 eV (0.87 on average) were 58% off, and 86% had the right sign. So rev-vdW-DF2 missed our pass mark (0.2 eV and 25%, with differences under 50% off and 85% right in sign). RPBE met it. Trends between faces are barely tested. No measured case had a halogen, a precursor or a large ligand, or was on Mo or a silicide.", "Against 9 binding energies of H, O and small molecules on Ru, Rh and Ir, derived from measurements, the mean absolute error was 0.33 eV (29% of the mean size) in rev-vdW-DF2, 0.49 (43%) in r²SCAN+rVV10, 0.33 (29%) in optB88-vdW and 0.29 (25%) in RPBE. In rev-vdW-DF2, all of them were too strong. RPBE's error is mostly that of NH₃ and two alkanes, which it binds too weakly or not at all. In rev-vdW-DF2, 7 differences between them of over 0.2 eV (0.61 on average) were 25% off, and 100% had the right sign. So rev-vdW-DF2 missed our pass mark (0.2 eV and 25%, with differences under 50% off and 85% right in sign). Trends between faces are barely tested. No measured case had a halogen, a precursor or a large ligand, or was on Mo or a compound."], "this_network": {"fragments": 99, "steps": {"with a saddle": 176, "with no saddle on their lowest proposed path": 3, "with an estimated top": 2}, "layers": 13}, "how_steps_are_given": "Each functional's list is the reaction energy and the barrier (electronic, in eV), and log10 of the rate constant per second at 200, 300 and 400 °C. All are for the bare face, and count from reactants that lie apart, so crowding changes them. A rate is the constant times each reactant's coverage, and a landing's is for one site at its dose's pressure. The bonds and the prefactor are rev-vdW-DF2's, and the prefactor goes with the electronic barrier at 300 °C. The lists of fastest steps rank only scissions, chosen transfers and desorption, and not additions or most other reverse steps, which may be faster.", "cycle": {"simulation": "rev-vdW-DF2's at 325 °C", "outcome": "self-limited growth", "its last cycle's balance for each Ir atom, to two figures, without traces but with side reactions, which an endless supply of gas can make huge": "Ir(CH2CHCHCH2)Cp(g) + 3 O2(g) → Ir(s) + 0.57 CpH(g) + 0.66 CH2CHCHCH2(g) + 0.26 CH2CHCCH(g) + 2.4 CO2(g) + 0.17 CO(g) + 0.34 H2(g) + H2O(g)", "doubt": "For its gases to leave at 325 °C, the model's crowding has to weaken their binding: CH2CHCHCH2's by at least 1.1 eV and CH2CHCCH's by at least 1.8 eV. On a real face they may stay, or react in another way.", "route": "One closed route along that cycle's net flows, for one unit of Ir. Others run beside it, so its net reaction needn't be the balance.", "net": {"reaction": "Ir(CH2CHCHCH2)Cp(g) + 2/3 O2(g) → Ir(s) + CpH(g) + 5/6 CH2CHCHCH2(g) + 2/3 CO2(g)", "electronic energy, and free energy at 200, 300 and 400 °C with each gas at 1 bar, in eV": {"rev-vdW-DF2": [-3.34, -4.09, -4.24, -4.39], "r²SCAN+rVV10": [-3.19, -3.95, -4.1, -4.25], "optB88-vdW": [-3.44, -4.19, -4.34, -4.49], "RPBE": [-3.3, -4.05, -4.2, -4.35]}, "agreement": "The functionals agree on the sign at 300 °C, where they differ by up to 0.24 eV, or 6% of its mean size.", "by_other_methods": {"about": "Enthalpy at 298 K, partly from measurement. The gases and the solid's free atoms are in each method, in Gaussians, with rev-vdW-DF2's vibrations. The atoms condense by their elements' measured enthalpies of sublimation (CRC Handbook, 2000), and a compound forms from its elements in rev-vdW-DF2. It has no spin–orbit coupling, whose lowering of a heavy atom would put deposition further downhill. No rate or simulation uses it. Against the tabulated enthalpies of 12 reductions of gaseous halides and oxides by H₂, the mean absolute error was 0.46 eV (20% of the mean size) in ωB97M-V, 0.55 (23%) in ωB97M(2) and 0.35 (15%) in CCSD(T). So ωB97M-V missed our pass mark (0.5 eV and 15%). On the 26 reactions by which the slabs' methods were checked, the mean absolute error was 0.72 eV (21% of the mean size) in ωB97M-V, 0.85 (25%) in ωB97M(2) and 0.32 (9.4%) in CCSD(T). On the 3 that burn ligands, the mean absolute error was 1.68 eV (2.7% of the mean size) in ωB97M-V, 1.68 (2.7%) in ωB97M(2) and 0.32 (2.1%) in CCSD(T) (on the 1 that gave a value). No scored case had Rh or Ir.", "enthalpy_at_25_°C_eV": {"CCSD(T)": -2.94, "ωB97M-V": -3.09, "ωB97M(2)": -2.3}}}, "doses": [{"dose": "Ir(CH2CHCHCH2)Cp", "sum": "Ir(CH2CHCHCH2)Cp(g) → Ir(s) + CpH(g) + 5/6 CH2CHCHCH2(g) + 1/3 C2*", "steps": [{"step": "Ir(CH2CHCHCH2)Cp(g) → Ir(CH2CHCHCH2)(Cp)*", "rev-vdW-DF2": [-4.46, 0.0, 3.7, 3.6, 3.6], "r²SCAN+rVV10": [-5.11, 0.0, 3.7, 3.6, 3.6], "optB88-vdW": [-4.29, 0.0, 3.7, 3.6, 3.6], "RPBE": [-1.84, 0.0, 3.7, 3.6, 3.6]}, {"step": "Ir(CH2CHCHCH2)(Cp)* → Ir(CH2CHCCH2)(Cp)* + H*", "times": "1/6", "note": "Its top is the highest of several saddles.", "rev-vdW-DF2": [-1.29, 0.28, 11.7, 12.0, 12.3], "r²SCAN+rVV10": [-1.39, 0.33, 11.2, 11.7, 12.0], "optB88-vdW": [-1.24, 0.25, 12.1, 12.4, 12.6], "RPBE": [-1.4, 0.28, 11.7, 12.1, 12.4], "bonds_at_the_saddle": "C–H 1.46 Å", "log10_prefactor": 14.6}, {"step": "Ir(CH2CHCHCH2)(Cp)* → Ir(Cp)* + CH2CHCHCH2*", "times": "5/6", "rev-vdW-DF2": [-1.85, 0.16, 11.8, 12.1, 12.3], "r²SCAN+rVV10": [-1.88, 0.16, 11.9, 12.1, 12.3], "optB88-vdW": [-1.89, 0.17, 11.8, 12.0, 12.2], "RPBE": [-2.25, 0.14, 12.1, 12.3, 12.4], "bonds_at_the_saddle": "Ir–C 2.67 Å", "log10_prefactor": 13.5}, {"step": "Ir(CH2CHCCH2)(Cp)* → Ir(Cp)* + CH2CHCCH2*", "times": "1/6", "rev-vdW-DF2": [-0.36, 0.41, 9.6, 10.3, 10.9], "r²SCAN+rVV10": [-0.38, 0.44, 9.3, 10.1, 10.7], "optB88-vdW": [-0.37, 0.31, 10.6, 11.2, 11.6], "RPBE": [-0.49, 0.23, 11.5, 11.9, 12.2], "bonds_at_the_saddle": "Ir–C 3.04 Å", "log10_prefactor": 14.0}, {"step": "Ir(Cp)* → Ir* + (Cp)*", "note": "Its lowest proposed path only rose, with no saddle, so the barrier is a lower bound for that path.", "rev-vdW-DF2": [-0.03, 0.61, 6.9, 8.0, 8.7], "r²SCAN+rVV10": [-0.06, 0.65, 6.4, 7.6, 8.4], "optB88-vdW": [-0.01, 0.54, 7.6, 8.5, 9.2], "RPBE": [0.07, 0.66, 6.3, 7.5, 8.3], "log10_prefactor": 13.3}, {"step": "CH2CHCHCH2* → CH2CHCHCH2(g)", "times": "5/6", "rev-vdW-DF2": [3.38, 3.38, -17.4, -11.2, -6.9], "r²SCAN+rVV10": [3.8, 3.8, -21.8, -14.9, -10.0], "optB88-vdW": [3.26, 3.26, -16.0, -10.1, -5.9], "RPBE": [2.25, 2.25, -5.4, -1.3, 1.6], "log10_prefactor": 18.5}, {"step": "CH2CHCCH2* → CH2CHCCH* + H*", "times": "1/6", "rev-vdW-DF2": [-0.49, 0.51, 8.9, 9.6, 10.1], "r²SCAN+rVV10": [-0.66, 0.41, 10.0, 10.5, 10.8], "optB88-vdW": [-0.32, 0.68, 7.1, 8.1, 8.8], "RPBE": [-0.2, 0.81, 5.7, 7.0, 7.9], "bonds_at_the_saddle": "C–H 1.40 Å", "log10_prefactor": 14.1}, {"step": "CH2CHCCH* → CHCHCCH* + H*", "times": "1/6", "rev-vdW-DF2": [-0.2, 0.67, 7.1, 8.2, 8.9], "r²SCAN+rVV10": [-0.32, 0.63, 7.5, 8.5, 9.2], "optB88-vdW": [-0.12, 0.74, 6.4, 7.6, 8.4], "RPBE": [-0.05, 0.67, 7.1, 8.2, 8.9], "bonds_at_the_saddle": "C–H 1.50 Å", "log10_prefactor": 14.1}, {"step": "CHCHCCH* → CHCCHC* + H*", "times": "1/6", "rev-vdW-DF2": [-0.02, 0.71, 7.3, 8.4, 9.2], "r²SCAN+rVV10": [-0.07, 0.73, 7.1, 8.2, 9.0], "optB88-vdW": [0.02, 0.75, 6.8, 8.0, 8.9], "RPBE": [-0.08, 0.64, 8.0, 8.9, 9.6], "bonds_at_the_saddle": "C–H 1.57 Å", "log10_prefactor": 14.6}, {"step": "CHCCHC* → CCHCC* + H*", "times": "1/6", "rev-vdW-DF2": [0.13, 1.07, 3.2, 5.0, 6.3], "r²SCAN+rVV10": [0.03, 1.06, 3.3, 5.1, 6.4], "optB88-vdW": [0.19, 1.13, 2.6, 4.5, 5.9], "RPBE": [0.18, 1.13, 2.6, 4.5, 5.9], "bonds_at_the_saddle": "C–H 1.50 Å", "log10_prefactor": 14.5}, {"step": "CCHCC* → CHC* + C2*", "times": "1/6", "rev-vdW-DF2": [-0.91, 1.07, 2.8, 4.7, 6.1], "r²SCAN+rVV10": [-1.04, 1.11, 2.4, 4.4, 5.8], "optB88-vdW": [-0.81, 1.05, 3.1, 5.0, 6.3], "RPBE": [-0.86, 0.93, 4.3, 6.0, 7.1], "bonds_at_the_saddle": "C–C 2.03 Å", "log10_prefactor": 14.2}, {"step": "CHC* → C2* + H*", "times": "1/6", "rev-vdW-DF2": [0.2, 1.07, 3.0, 4.9, 6.1], "r²SCAN+rVV10": [0.09, 1.04, 3.3, 5.1, 6.3], "optB88-vdW": [0.26, 1.13, 2.4, 4.3, 5.7], "RPBE": [0.26, 1.14, 2.4, 4.3, 5.6], "bonds_at_the_saddle": "C–H 1.53 Å", "log10_prefactor": 14.3}, {"step": "(Cp)* + H* → CpH*", "rev-vdW-DF2": [0.3, 1.01, 2.0, 3.9, 5.3], "r²SCAN+rVV10": [0.38, 1.07, 1.4, 3.4, 4.8], "optB88-vdW": [0.21, 1.03, 1.8, 3.7, 5.1], "RPBE": [0.13, 1.02, 1.8, 3.8, 5.1], "bonds_at_the_saddle": "C–H 1.46 Å", "log10_prefactor": 12.8}, {"step": "CpH* → CpH(g)", "rev-vdW-DF2": [3.32, 3.32, -16.3, -10.3, -6.2], "r²SCAN+rVV10": [3.75, 3.75, -21.0, -14.2, -9.4], "optB88-vdW": [3.2, 3.2, -15.1, -9.3, -5.3], "RPBE": [2.1, 2.1, -3.4, 0.4, 3.0], "log10_prefactor": 18.9}, {"step": "Ir* → Ir(s)", "reaction_energy_eV": {"rev-vdW-DF2": -0.52, "r²SCAN+rVV10": -0.51, "optB88-vdW": -0.49, "RPBE": -0.47}}]}, {"dose": "O2", "sum": "2/3 O2(g) + 1/3 C2* → 2/3 CO2(g)", "steps": [{"step": "O2(g) → O2*", "times": "2/3", "rev-vdW-DF2": [-2.56, 0.0, 5.2, 5.1, 5.1], "r²SCAN+rVV10": [-2.52, 0.0, 5.2, 5.1, 5.1], "optB88-vdW": [-2.58, 0.0, 5.2, 5.1, 5.1], "RPBE": [-1.97, 0.0, 5.2, 5.1, 5.1]}, {"step": "O2* → 2 O*", "times": "2/3", "rev-vdW-DF2": [-2.69, 0.01, 13.0, 13.0, 13.0], "r²SCAN+rVV10": [-2.9, 0.04, 12.7, 12.8, 12.8], "optB88-vdW": [-2.71, 0.0, 13.0, 13.1, 13.1], "RPBE": [-2.59, 0.0, 13.0, 13.1, 13.1], "bonds_at_the_saddle": "O–O 1.54 Å", "log10_prefactor": 13.1}, {"step": "C2* + O* → CCO*", "times": "1/3", "rev-vdW-DF2": [0.37, 2.06, -8.7, -4.8, -2.2], "r²SCAN+rVV10": [0.51, 2.23, -10.6, -6.4, -3.5], "optB88-vdW": [0.33, 2.04, -8.5, -4.7, -2.0], "RPBE": [0.2, 2.02, -8.3, -4.5, -1.9], "bonds_at_the_saddle": "C–O 2.04 Å", "log10_prefactor": 13.2}, {"step": "CCO* → CO* + C*", "times": "1/3", "rev-vdW-DF2": [-1.06, 0.35, 9.6, 10.2, 10.7], "r²SCAN+rVV10": [-1.23, 0.32, 9.9, 10.5, 10.9], "optB88-vdW": [-1.14, 0.31, 10.0, 10.6, 11.0], "RPBE": [-1.28, 0.14, 11.8, 12.0, 12.2], "bonds_at_the_saddle": "C–C 1.76 Å", "log10_prefactor": 13.3}, {"step": "C* + O* → CO*", "times": "1/3", "rev-vdW-DF2": [-0.77, 1.3, -0.9, 1.5, 3.2], "r²SCAN+rVV10": [-0.7, 1.4, -1.9, 0.7, 2.5], "optB88-vdW": [-0.83, 1.34, -1.3, 1.1, 2.9], "RPBE": [-1.08, 1.45, -2.5, 0.2, 2.1], "bonds_at_the_saddle": "C–O 1.97 Å", "log10_prefactor": 13.0}, {"step": "CO* + O* → CO2*", "times": "2/3", "rev-vdW-DF2": [1.27, 1.66, -5.4, -2.3, -0.1], "r²SCAN+rVV10": [1.4, 1.81, -7.0, -3.6, -1.3], "optB88-vdW": [1.28, 1.67, -5.5, -2.4, -0.2], "RPBE": [1.3, 1.84, -7.3, -3.9, -1.5], "bonds_at_the_saddle": "C–O 1.68 Å", "log10_prefactor": 12.3}, {"step": "CO2* → CO2(g)", "times": "2/3", "rev-vdW-DF2": [0.62, 0.62, 9.2, 10.3, 11.0], "r²SCAN+rVV10": [0.79, 0.79, 7.4, 8.8, 9.7], "optB88-vdW": [0.61, 0.61, 9.3, 10.3, 11.1], "RPBE": [0.07, 0.07, 13.0, 13.1, 13.1], "log10_prefactor": 15.7}]}]}, "competing_reactions": {"fastest_steps_of_each_reactant_and_ligand": {"Ir(CH2CHCHCH2)(Cp)*": [{"step": "Ir(CH2CHCHCH2)(Cp)* → Ir(CH2CHCHCH2)* + (Cp)*", "note": "Its top is the highest of several saddles.", "rev-vdW-DF2": [-1.84, 0.04, 12.3, 12.4, 12.5], "r²SCAN+rVV10": [-1.92, 0.05, 12.3, 12.4, 12.4], "optB88-vdW": [-1.84, 0.02, 12.6, 12.6, 12.6], "RPBE": [-2.14, 0.05, 12.2, 12.3, 12.4], "bonds_at_the_saddle": "Ir–C 2.22 Å", "log10_prefactor": 12.8}, {"step": "Ir(CH2CHCHCH2)(Cp)* → Ir(Cp)* + CH2CHCHCH2*", "values": "as above"}, {"step": "Ir(CH2CHCHCH2)(Cp)* → Ir(CH2CHCCH2)(Cp)* + H*", "values": "as above"}, {"step": "Ir(CH2CHCHCH2)(Cp)* → Ir(CH2CHCHCH2)Cp(g)", "rev-vdW-DF2": [4.46, 4.46, -28.8, -20.4, -14.6], "r²SCAN+rVV10": [5.11, 5.11, -35.6, -26.1, -19.5], "optB88-vdW": [4.29, 4.29, -27.0, -18.9, -13.4], "RPBE": [1.84, 1.84, -0.8, 2.6, 5.0], "log10_prefactor": 18.8}], "O2*": [{"step": "O2* → 2 O*", "values": "as above"}, {"step": "O2* → O2(g)", "rev-vdW-DF2": [2.56, 2.56, -10.3, -5.6, -2.4], "r²SCAN+rVV10": [2.52, 2.52, -9.8, -5.3, -2.1], "optB88-vdW": [2.58, 2.58, -10.4, -5.7, -2.5], "RPBE": [1.97, 1.97, -4.0, -0.4, 2.0], "log10_prefactor": 16.9}], "CH2CHCHCH2*": [{"step": "CH2CHCHCH2* → CH2CHCCH2* + H*", "rev-vdW-DF2": [0.2, 0.84, 4.8, 6.2, 7.2], "r²SCAN+rVV10": [0.1, 0.78, 5.4, 6.7, 7.6], "optB88-vdW": [0.28, 0.93, 3.8, 5.4, 6.5], "RPBE": [0.36, 1.0, 3.1, 4.8, 6.0], "bonds_at_the_saddle": "C–H 1.46 Å", "log10_prefactor": 13.5}, {"step": "CH2CHCHCH2* + O* → CH2CHCCH2* + OH*", "rev-vdW-DF2": [0.49, 2.16, -9.3, -5.4, -2.7], "r²SCAN+rVV10": [0.42, 2.24, -10.2, -6.2, -3.3], "optB88-vdW": [0.54, 2.19, -9.7, -5.7, -2.9], "RPBE": [0.63, 2.19, -9.7, -5.8, -3.0], "bonds_at_the_saddle": "C–H 1.68 Å, H–O 1.06 Å", "log10_prefactor": 13.5}, {"step": "CH2CHCHCH2* → CH2CHCHCH2(g)", "values": "as above"}], "(Cp)*": [{"step": "(Cp)* → cyclo[CCHCHCHCH]* + H*", "rev-vdW-DF2": [0.11, 1.16, 2.7, 4.6, 6.0], "r²SCAN+rVV10": [-0.1, 1.06, 3.8, 5.5, 6.7], "optB88-vdW": [0.25, 1.3, 1.2, 3.4, 4.9], "RPBE": [0.51, 1.56, -1.6, 1.1, 3.0], "bonds_at_the_saddle": "C–H 1.48 Å", "log10_prefactor": 14.8}, {"step": "(Cp)* + O* → cyclo[CCHCHCHCH]* + OH*", "rev-vdW-DF2": [0.4, 1.74, -3.6, -0.6, 1.5], "r²SCAN+rVV10": [0.22, 1.81, -4.3, -1.2, 1.0], "optB88-vdW": [0.52, 1.84, -4.6, -1.5, 0.8], "RPBE": [0.79, 2.19, -8.3, -4.6, -1.9], "bonds_at_the_saddle": "C–H 1.46 Å, H–O 1.30 Å", "log10_prefactor": 14.7}]}, "the_precursor_alone": {"about": "One dose and purge of the precursor on the clean face at 400 °C, in rev-vdW-DF2's simulation.", "gases_given_off_less_taken_up_per_nm2": {"H2(g)": 6.6, "Ir(CH2CHCHCH2)Cp(g)": -6.5, "CH2CHCHCH2(g)": 3.9, "CpH(g)": 3.1, "CH2CHCCH(g)": 2.4, "C2H2(g)": 0.042}, "left_on_each_nm2": {"CCHCHCC*": 3.1, "CCHC*": 0.9}, "doubt": "For its gases to leave at 400 °C, the model's crowding has to weaken their binding: CH2CHCCH's by at least 1.4 eV. On a real face they may stay, or react in another way.", "one_of_its_routes": "Ir(CH2CHCHCH2)Cp(g) → Ir(s) + 3/4 CpH(g) + CH2CHCHCH2(g) + 1/4 CCHCHCC*", "steps": [{"step": "Ir(CH2CHCHCH2)Cp(g) → Ir(CH2CHCHCH2)(Cp)*", "values": "as above"}, {"step": "Ir(CH2CHCHCH2)(Cp)* → Ir(Cp)* + CH2CHCHCH2*", "values": "as above"}, {"step": "Ir(Cp)* → Ir* + (Cp)*", "values": "as above"}, {"step": "(Cp)* → cyclo[CCHCHCHCH]* + H*", "times": "1/4", "values": "as above"}, {"step": "cyclo[CCHCHCHCH]* → CHCHCHCHC*", "times": "1/4", "rev-vdW-DF2": [-0.24, 1.07, 1.9, 3.9, 5.2], "r²SCAN+rVV10": [-0.19, 1.06, 2.0, 4.0, 5.3], "optB88-vdW": [-0.29, 1.13, 1.3, 3.3, 4.8], "RPBE": [-0.46, 1.06, 2.0, 4.0, 5.3], "bonds_at_the_saddle": "C–C 2.01 Å", "log10_prefactor": 13.3}, {"step": "CHCHCHCHC* → CCHCHCHC* + H*", "times": "1/4", "rev-vdW-DF2": [-0.28, 0.38, 10.7, 11.3, 11.7], "r²SCAN+rVV10": [-0.33, 0.32, 11.4, 11.9, 12.2], "optB88-vdW": [-0.19, 0.41, 10.4, 11.0, 11.4], "RPBE": [-0.08, 0.38, 10.7, 11.3, 11.7], "bonds_at_the_saddle": "C–H 1.38 Å", "log10_prefactor": 14.6}, {"step": "CCHCHCHC* → CCHCHCC* + H*", "times": "1/4", "rev-vdW-DF2": [-0.01, 0.83, 5.9, 7.2, 8.1], "r²SCAN+rVV10": [-0.2, 0.75, 6.8, 7.9, 8.8], "optB88-vdW": [0.1, 0.96, 4.5, 6.0, 7.1], "RPBE": [-0.12, 0.91, 5.0, 6.5, 7.5], "bonds_at_the_saddle": "C–H 1.61 Å", "log10_prefactor": 14.5}, {"step": "(Cp)* + H* → CpH*", "times": "3/4", "values": "as above"}, {"step": "CpH* → CpH(g)", "times": "3/4", "values": "as above"}, {"step": "CH2CHCHCH2* → CH2CHCHCH2(g)", "values": "as above"}, {"step": "Ir* → Ir(s)", "values": "as above"}]}, "by_thermodynamics": {"about": "Each reactant's most favourable overall reaction by itself or with the film, whatever its rate, among the calculated solids and this network's gases, by rev-vdW-DF2's free energy at 300 °C.", "Ir(CH2CHCHCH2)Cp": {"reaction": "Ir(CH2CHCHCH2)Cp(g) → Ir(s) + 25/4 C(s) + 11/4 CH4(g)", "electronic energy, and free energy at 200, 300 and 400 °C with each gas at 1 bar, in eV": {"rev-vdW-DF2": [-5.25, -6.23, -6.42, -6.59], "r²SCAN+rVV10": [-5.4, -6.39, -6.57, -6.75], "optB88-vdW": [-5.38, -6.36, -6.55, -6.72], "RPBE": [-4.21, -5.2, -5.38, -5.56]}, "agreement": "The functionals agree on the sign at 300 °C, where they differ by up to 1.19 eV, or 19% of its mean size."}, "O2": {"reaction": "Ir(s) + O2(g) → IrO2(s)", "electronic energy, and free energy at 200, 300 and 400 °C with each gas at 1 bar, in eV": {"rev-vdW-DF2": [-2.81, -1.81, -1.61, -1.41], "r²SCAN+rVV10": [-2.98, -1.98, -1.78, -1.58], "optB88-vdW": [-3.06, -2.06, -1.87, -1.67], "RPBE": [-1.8, -0.8, -0.61, -0.41]}, "agreement": "The functionals agree on the sign at 300 °C, where they differ by up to 1.26 eV, or 86% of its mean size."}}, "decomposition_in_the_gas": {"method": "Single points in Gaussian bases in our DFT code, on PBE0-D3(BJ) structures, for the single steps that a search with the learned potential OrbMol-v2 found likeliest. Saddles have transition-state theory's rates, and bonds that break without one a ceiling, from rejoining at every collision. The rates are for 10 Pa of the vapour in 100 Pa of N2, and are forward ones alone, so less is lost where the products rejoin. Surfaces, chains and routes of several steps aren't counted, and can be far faster. Against 5 measured rates of silanes' and aluminium alkyls' eliminations at high pressure, the rates were off by a mean factor of 18.1 in ωB97M-V, 19.8 in PBE0-D3(BJ) and 86.0 in r²SCAN-D4. As free-energy barriers, in ωB97M-V, 8 differences between them of over 0.2 eV (0.68 on average) were 29% off, and 100% had the right sign. So ωB97M-V missed our pass mark (tenfold, with differences under 50% off and 85% right in sign). No transition metal's rate was checked, nor the slowing at low pressure. These rates aren't in the simulation.", "Ir(CH2CHCHCH2)Cp": {"fastest_at_400_°C": "Ir(CH2CHCHCH2)Cp → IrCp + CH2CHCHCH2", "log10 of a ceiling on the calculated channels' forward rate per second at 200, 300 and 400 °C": {"ωB97M-V": [-28.4, -20.1, -14.1], "PBE0-D3(BJ)": [-26.9, -19.2, -13.7], "r²SCAN-D4": [-26.0, -18.4, -13.0], "ωB97M(2)": [-28.5, -20.4, -14.8], "CCSD(T)": [-28.2, -20.2, -14.5]}}, "O2": {"fastest_at_400_°C": "O2 → 2 O", "log10 of a ceiling on the calculated channels' forward rate per second at 200, 300 and 400 °C": {"ωB97M-V": [-48.3, -38.7, -32.0], "PBE0-D3(BJ)": [-49.1, -39.4, -32.5], "r²SCAN-D4": [-51.4, -41.2, -34.1], "ωB97M(2)": [-47.9, -38.4, -31.7], "CCSD(T)": [-45.8, -36.6, -30.2]}}}}, "simulated_growth": {"about": "Simulated every 25 °C. Growth is the metal's atoms a nm² in the last cycle, and counts from 0.15. It's unlimited, as in chemical vapour deposition, if it's over 30 or if a dose of the precursor by itself still deposits over a quarter as much after 200 to 1,900 s of it, on the shared steps, which lack any traps or routes that this cycle's add. That deposit may then still be changing, by tenfold or more. What one reactant deposits otherwise is named at about that share, and etching is a net loss of the metal. Such rates assume an endless supply of gas. Self-limited growth needn't be saturated, since the cycle may clear the residues that stop a reactant by itself. A window is where growth is self-limited, the metal's share of the deposit is within 9 at.% of the film's, the precursor doesn't go on depositing with its residues, and no foreign solid is named. One is named only if it's favoured at the end of every dose (in unlimited growth, of the precursor's), among the elements and the incomplete set of compounds, nearly all binary, that were calculated. The face also has to hold over one atom a nm² of each of its foreign elements, even if only in whole ligands, so a solid may be favoured within a window too. Of several, the one that gains most for each of its atoms is named, though another may be more stable. Where the cycles swing, and no solid passes that test in all of them, one that passes it in over half of them is named. Wherever growth passed those tests as self-limited, up to five cycles were also run with the precursor's dose 100 times as long, and likewise with that of any co-reactant with Al or Zn. The precursor's part of a deposit is its metal, and that co-reactant's is all the rest. Unless that part was then under 4.5 atoms a nm², or under 7.5 times the usual growth, whole runs followed with the dose 10 and 100 times as long, and one that swings gives its mean. A rise from one length to the next is steep if each usual dose's length adds over 0.15 atoms a nm², and over a quarter of the usual growth. Growth doesn't count as self-limited where that part passes 45 atoms a nm² (80 for the precursor on a metal, with a co-reactant of Si or B, or with one of Al or Zn where the precursor alone deposits under 0.15) with or after a steep rise, even if it then levels off. Where the hundredfold dose gave under 45, but over 13.5 and over 22.5 times the usual growth, a dose 1,000 times as long was run too, which counts only if its own rise is steep. All those runs start from the clean face, which a longer dose can poison sooner, so a rise can be missed. The amounts are given up to 400 °C, and not for the further runs. All four functionals put every checked deposition from a halide, a carbonyl or RuO4 too far uphill, by about half of its enthalpy's mean size, so a lack of growth, or etching, may be false even where they agree.", "doubt": "In the model all sites are alike, and each fragment and top has the best place that was found, so on this face every site can act as the step's edge, and the terraces have no paths of their own. As the precursor lands, a ligand already lets go of much of its hold on the metal, so its binding includes that, and its first barriers aren't those of the whole molecule. Whether a search finds such a form is partly chance, and can make similar precursors' binding differ by over 2 eV. The precursor's carbon has no sink in the model's main runs, so any that stays shuts the face, and limits the growth by assumption. A lack of deposition by the precursor alone, or a window's upper end, is therefore no sign that it's stable. In the other limit, if its carbon can also become graphite with no barrier, which may be too easy, the precursor alone first goes on depositing at 375 °C in rev-vdW-DF2. Only bare C atoms and chains become graphite, so any other fragments can jam the face, and delay that by over 100 K. IrO2 or IrO3 leaves as fast as its vapour pressure in the model allows at 325 to 650 °C in rev-vdW-DF2; 500 to 650 °C in r²SCAN+rVV10; 325 to 650 °C in optB88-vdW. That rate is an upper bound, and the pressure can be several powers of ten off, so any etching, onset or end of growth there is unsure. Up to 400 °C the film is etched as IrO3 in only some functionals (400 °C in rev-vdW-DF2; 100 to 400 °C in RPBE), so that may be their error. At 100 °C that gas's vapour pressure is about 1e-16 Pa in rev-vdW-DF2, 1e-25 Pa in r²SCAN+rVV10, 1e-17 Pa in optB88-vdW and 1e3 Pa in RPBE. In rev-vdW-DF2 at 100 to 475 °C the cycles leave over 1.5 units of adsorbed oxide on each nm². It's crowded by its footprint, a rough rule on which the growth can depend strongly. Whether rev-vdW-DF2 has a window rests on which adsorbates are assumed to crowd each other.", "rev-vdW-DF2": {"outcomes": {"50 to 75 °C": "no growth of Ir, with solid C favoured", "100 to 250 °C": "no growth of Ir, with solid IrO2 favoured", "275 to 375 °C": "self-limited growth", "400 to 650 °C": "etching"}, "°C": [100, 150, 200, 250, 300, 350, 400], "Ir in a cycle": [-0.0082, 0.012, 0.0075, 0, 7.4, 6.4, -1.7], "Ir from the precursor alone, with no sink for its carbon": [0, 0.012, 0.007, 0, 0, 0, 0], "Ir from the precursor alone, if its residues can form solids, and its carbon graphite, with no barrier": [0, 0.012, 0.0073, 0, 0.016, 0.016, 7.2], "C left in broken ligands by its first dose": [8.6, 8.6, 8.9, 16, 18, 18, 18], "at_250_°C_where_the_cycles_give_no_growth": {"left_on_each_nm2": {"CCHCHC(C)O*": 3.6, "IrO3*": 3.4, "O*": 1.8, "IrO2*": 0.17}, "most_limiting_step": "CCHCHC(C)O* → CCHCHCO* + C*, in the dose and purge of O2. Its barrier on the bare face is 1.57 eV. Made ten times faster both ways, it raises the growth a few cycles later from -0.00021 to 0.0049, the most of 35 tried that pile up no residue. Over the last 20 of 200 more cycles the mean growth is 0.0054 with that haste, and -0.00021 without."}}, "r²SCAN+rVV10": {"outcomes": {"50 to 125 °C": "no growth of Ir, with solid C favoured", "150 to 300 °C": "no growth of Ir, with solid IrO2 favoured", "325 to 575 °C": "self-limited growth", "600 to 650 °C": "etching"}, "°C": [100, 150, 200, 250, 300, 350, 400], "Ir in a cycle": [0, 0, 0.0082, 0, 0, 3.5, 3.3], "Ir from the precursor alone, with no sink for its carbon": [0, 0, 0.014, 0, 0, 0, 0], "Ir from the precursor alone, if its residues can form solids, and its carbon graphite, with no barrier": [0, 0, 0.015, 0, 0, 0.023, 5.1], "still_changing_in_the_last_cycle": "200 °C", "C left in broken ligands by its first dose": [9.6, 9.7, 11, 14, 18, 18, 18], "at_300_°C_where_the_cycles_give_no_growth": {"left_on_each_nm2": {"O*": 3.8, "CCHCHC(C)O*": 3.6, "IrO3*": 2.9, "IrO2*": 0.12}, "most_limiting_step": "CCHCHC(C)O* → CCHCHCO* + C*, in the dose and purge of O2. Its barrier on the bare face is 1.76 eV. Made ten times faster both ways, it raises the growth a few cycles later from 0.00011 to 0.00095, the most of 27 tried that pile up no residue. Over the last 20 of 200 more cycles the mean growth is 0.0013 with that haste, and 0.00011 without."}}, "optB88-vdW": {"outcomes": {"50 to 175 °C": "no growth of Ir, with solid IrO2 favoured", "200 to 425 °C": "self-limited growth", "450 to 650 °C": "etching"}, "°C": [100, 150, 200, 250, 300, 350, 400], "Ir in a cycle": [-0.0084, 0.014, 3.6, 19, 16, 17, 9.7], "Ir from the precursor alone, with no sink for its carbon": [0, 0.029, 0.0081, 0, 0, 0, 0], "Ir from the precursor alone, if its residues can form solids, and its carbon graphite, with no barrier": [0, 0.029, 0.0088, 0.025, 0, 22, 16], "C left in broken ligands by its first dose": [8.3, 8.3, 8.7, 16, 18, 18, 18], "at_175_°C_where_the_cycles_give_no_growth": {"left_on_each_nm2": {"O*": 5.8, "CCHCHC(C)O*": 3.2, "IrO3*": 2.6, "IrO(CH2CHCHCH2)*": 0.3}, "most_limiting_step": "Ir(CH2CHCCH2)(Cp)* → Ir(Cp)* + CH2CHCCH2*, in the dose and purge of Ir(CH2CHCHCH2)Cp. Its barrier on the bare face is 0.31 eV. Made ten times faster both ways, it raises the growth a few cycles later from 0.0008 to 0.0026, the most of 35 tried that pile up no residue. Over the last 20 of 200 more cycles the mean growth is 0.00082 with that haste, and 0.00042 without."}}, "RPBE": {"outcomes": {"50 to 75 °C": "no growth of Ir, with solid C favoured", "100 to 225 °C": "etching, with solid C favoured", "250 to 650 °C": "etching"}, "°C": [100, 150, 200, 250, 300, 350, 400], "Ir in a cycle": [-0.37, -1.8, -7.6, -430, -4600, -12000, -23000], "Ir from the precursor alone, with no sink for its carbon": [0, 0.027, 0, 0, 0, 0, 0], "Ir from the precursor alone, if its residues can form solids, and its carbon graphite, with no barrier": [0, 0.027, 0, 0, 7.6, 8.9, 18], "still_changing_in_the_last_cycle": "100 and 150 °C", "C left in broken ligands by its first dose": [2.6, 3.1, 7.5, 13, 14, 16, 16], "at_75_°C_where_the_cycles_give_no_growth": {"left_on_each_nm2": {"O2*": 7.7, "IrO(Cp)*": 1.2, "IrO*": 0.85, "(Cp)*": 0.84}}}, "rev-vdW-DF2, if every adsorbate crowds every other": {"50 to 75 °C": "no growth of Ir, with solid IrO2 favoured", "100 to 150 °C": "no growth of Ir, with solid C favoured", "175 to 250 °C": "no growth of Ir, with solid IrO2 favoured", "275 to 300 °C": "no growth of Ir, with solid C favoured", "325 to 375 °C": "self-limited growth, with solid C favoured", "400 °C": "etching, with solid C favoured", "425 to 650 °C": "etching"}}, "one_simulated_cycle": {"about": "Cycle 3 of rev-vdW-DF2's simulation at 325 °C, on each nm². Only the largest amounts are given.", "doses": [{"dose": "Ir(CH2CHCHCH2)Cp", "gases_given_off_less_taken_up": {"Ir(CH2CHCHCH2)Cp(g)": -7.5, "CH2CHCHCH2(g)": 4.9, "CpH(g)": 4.2, "H2O(g)": 4.0, "H2(g)": 2.5, "CH2CHCCH(g)": 1.9, "CO(g)": 1.2}, "left_after_its_purge": {"CCHCHC(C)O*": 3.0, "O*": 1.6, "CCHC*": 0.5, "CHCHC*": 0.12, "C2*": 0.082, "H*": 0.061}}, {"dose": "O2", "gases_given_off_less_taken_up": {"O2(g)": -22, "CO2(g)": 18, "H2O(g)": 3.5, "IrO3(g)": 0.095}, "left_after_its_purge": {"IrO2*": 2.1, "IrO3*": 1.7, "O*": 1.1, "IrO*": 0.097}}]}, "simulated_window_up_to_400_°C": {"rev-vdW-DF2": "275 to 375 °C", "r²SCAN+rVV10": "325 to 400 °C", "optB88-vdW": "200 to 400 °C", "RPBE": "none", "agreement": "The functionals disagree on whether there is one.", "rev-vdW-DF2, if every adsorbate crowds every other": "none", "what the precursor's own deposition leaves of each window if its carbon can also become graphite with no barrier": {"rev-vdW-DF2": "275 to 350 °C", "r²SCAN+rVV10": "325 to 375 °C", "optB88-vdW": "200 to 325 °C"}, "caveat": "Within rev-vdW-DF2's window, a long dose of the precursor by itself favours solid C. It might go on decomposing on that solid, which the model can't show, so a real window may end far lower.", "solids_within_a_cycle": "At 325 °C rev-vdW-DF2 favours solid C after Ir(CH2CHCHCH2)Cp, by 0.89 eV an atom; and IrO2 after O2, by 0.40 eV an atom. The model keeps such atoms on top, for another dose to remove, so a real film may be less pure, or that solid."}}